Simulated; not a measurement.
{"formula": "Li2AgIn8", "space_group": "P4/mmm", "property": "plasma frequency and Fermi velocity", "method": {"name": "r²SCAN", "program": "The DFT code and BoltzTraP2 26.3.1", "known_error": "In our tests on 28 metals, its plasma frequencies missed the measured ones by 13% in the median and were mostly too high, most of all in the magnets Fe and FeSn, at 1.7 and 2.6 times the measured."}, "notes": ["BoltzTraP2 interpolated the bands from 3360 irreducible k-points. The sums over the Fermi surface are at 300 K, without spin–orbit coupling. The plasma frequency is Drude's, unscreened. All electrons are taken to have one mean free path λ, which isn't calculated. Correlations that make electrons heavier are left out."], "values": {"plasma_frequency_eV": 6.83, "rms_fermi_velocity_1e5_m_per_s": 11.0, "resistivity_times_mean_free_path_1e-16_ohm_m2": 12.1, "lowest_plasma_frequency_eV": 6.53, "highest_plasma_frequency_eV": 6.98, "resistivity_times_mean_free_path_along_best_axis_1e-16_ohm_m2": 11.7, "resistivity_times_mean_free_path_along_worst_axis_1e-16_ohm_m2": 13.0}, "structure": {"cell": {"a": 4.645, "c": 11.969}, "sites": [["Li", "2g", 0, 0, 0.3227], ["Ag", "1a", 0, 0, 0], ["In", "2e", 0, 0.5, 0.5], ["In", "2h", 0.5, 0.5, 0.3136], ["In", "4i", 0, 0.5, 0.1395]], "relaxed_in": "r²SCAN", "starting_structure": "a calculated one from the Alexandria database"}, "ground_state": {"method": "r²SCAN", "program": "dft", "energy_above_hull_meV_per_atom": 20, "magnetic_order": "none"}, "notes_on_the_results": {"notes": ["The plasma frequency is 6.98 eV in the ab plane and 6.53 along c, with a root mean square of 6.83. On their own k-mesh, these sums have 0.34 states per eV and atom at the Fermi level.", "The resistivity times λ is 11.7 × 10⁻¹⁶ Ω m² in the ab plane and 13.0 along c, with a harmonic mean of 12.1."]}, "run_times": {"this_property": ["r²SCAN single point with band energies (11 atoms, 196 k-points, bands at 40 k-points): 25 s on 4 vCPUs (Intel Xeon).", "r²SCAN single point with band energies, 11 runs (11 atoms, 196 k-points): from 11 s (bands at 216 k-points) to 81 s (bands at 1,680 k-points) on 16 vCPUs (Intel Xeon), summing to 5.6 min.", "BoltzTraP2, band interpolation and Boltzmann transport, 5 runs (11 atoms, 8 bands): from 14 s (528 irreducible k-points) to 38 s (1,320 irreducible k-points) on 4 vCPUs (AMD EPYC), summing to 1.8 min.", "BoltzTraP2, band interpolation and Boltzmann transport (11 atoms, 8 bands, 3,360 irreducible k-points): 91 s on 32 vCPUs (AMD EPYC).", "Together these used 2.5 vCPU-hours."]}}